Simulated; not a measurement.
{"formula": "MgFe2SnO6", "space_group": "R3", "property": "magnetic ordering temperature, exchange couplings and magnons", "method": {"name": "r²SCAN linear response, with a classical Monte Carlo", "program": "Our DFT code and UppASD 6.0.2"}, "notes": ["The spins are turned slightly, with all the electrons free to relax, and the energy is mapped on E = −Σ J e·e over pairs of unit vectors, so a positive J favours parallel spins.", "The response leaves out the U with which the crystal was relaxed.", "The Curie–Weiss temperature is much rougher than an ordering temperature, and can have the wrong sign where couplings compete.", "A coupling's neighbours are the number of such pairs that an atom of its first site has, on average.", "With the same couplings, quantum spins S would have mean-field and Curie–Weiss temperatures (S + 1)/S times as large as these classical ones.", "An element's sites are numbered as they come in the structure.", "The values leave out spin–orbit coupling.", "The remaining notes are on the crystal's structure and ground state.", "In our tests on oxides, the gap in r²SCAN with a U missed measured ones by 0.5 eV on average, and was about as often too wide as too narrow.", "r²SCAN+U can choose the wrong magnetic order, or give one to a crystal that really has none."], "values": {"curie_temperature_K": 540, "mean_field_temperature_K": 738, "curie_weiss_temperature_K": -702, "model_keeps_the_order": true, "magnon_bandwidth_meV": 84, "mean_spins_with_what_they_induce_μB": {"Fe1": 4.78, "Fe2": 4.78}, "chief_couplings": [{"pair": "Fe1–Fe2", "distance_Å": 3.76, "neighbours": 3, "spins": "opposed", "J_meV": -34.5}, {"pair": "Fe1–Fe2", "distance_Å": 3.79, "neighbours": 3, "spins": "opposed", "J_meV": -27.2}, {"pair": "Fe1–Fe1", "distance_Å": 5.52, "neighbours": 6, "spins": "parallel", "J_meV": 0.9}]}, "structure": {"cell": {"a": 5.162, "c": 13.922}, "sites": [["Mg", "3a", 0, 0, 0], ["Fe", "3a", 0, 0, 0.2113], ["Fe", "3a", 0, 0, 0.7095], ["Sn", "3a", 0, 0, 0.5016], ["O", "9b", 0.034, 0.3579, 0.7722], ["O", "9b", 0.0405, 0.6811, 0.2716]], "relaxed_in": "r²SCAN+U (U = 2.5 eV on Fe)", "starting_structure": "a calculated one from the Alexandria database"}, "ground_state": {"method": "r²SCAN+U", "program": "our DFT code", "energy_above_hull_meV_per_atom": 36, "magnetic_order": "ferrimagnetic"}, "repeats": [{"of": "the spins' linear response", "report": ["Exchange couplings from the energies of collinear orders, by VASP with r²SCAN, with the relaxed crystal held. 14 runs were made, in cells of up to 20 atoms. The k-meshes have 24 to 64 points.", "They are fitted to E = −Σ J e·e over pairs of unit vectors, so a positive J favours parallel spins. There are 7 couplings, out to 6.4 Å, which take in those of longer bonds. Of those, 2 are too small to tell from none, and taken as none. The fit misses the energies by 1.00 meV per spin, over a range of 230. The spins are Fe1 5.0 and Fe2 5.0 μB, by the orders' net moments.", "The chief couplings in meV, each with the first atom's number of such neighbours and how their spins lie: Fe1–Fe2 −41.4 (3 at 3.76 Å, opposed), −34.2 (3 at 3.79 Å, opposed), −0.8 (3 at 6.39 Å, opposed); Fe1–Fe1 −0.9 (6 at 5.52 Å, parallel); Fe2–Fe2 −1.2 (6 at 5.52 Å, parallel).", "All of one atom's couplings add up to: Fe1 +223, Fe2 +222 meV. In such a sum each counts as positive where it favours this order. In the model, parallel spins lie 229 meV per spin above this order, with the structure held. A ground state's lead needn't agree, since there parallel spins relax a structure of their own.", "In the model this order is stable against every small turn, so no spiral, canting or other order lies lower.", "In a classical Monte Carlo (UppASD) it orders at 617 K, against 862 K in mean field. The Curie–Weiss temperature is −911 K.", "Magnons, by UppASD's linear spin-wave theory without anisotropy: their band is 90 meV wide, and long waves travel at 30 km/s."], "run_times": {"this_calculation": ["UppASD, classical Heisenberg Monte Carlo temperature scan with the model's ground state and spin waves (2 spins and 15 couplings per cell, supercells of some thousands of spins): 21 s on 16 vCPUs (AMD EPYC)."]}}], "notes_on_the_results": {"notes": ["In this calculation it is an insulator.", "All of one atom's couplings add up to: Fe1 +193, Fe2 +189 meV. In such a sum each counts as positive where it favours this order. The model fades them out between 7 and 14 Å, and each sum is of the faded ones, though the chief couplings are given whole. In the model, parallel spins lie 186 meV per spin above this order, with the structure held.", "In the model this order is stable against every small turn, so no spiral, canting or other order lies lower.", "The magnons are from linear spin-wave theory without anisotropy, and long waves travel at 29 km/s.", "The response is on a k-mesh of 216 points, with a smearing of 0.05 eV.", "For Cr, Mn, Fe and Ni, r²SCAN's couplings are usually too strong (judging by Alaei et al., arXiv:2504.15764). Classical spins order too low, which partly hides that in the temperature.", "The remaining notes are on the crystal's structure and ground state.", "Its opposed Fe moments are equal, as in an antiferromagnet, and it counts as ferrimagnetic only because no symmetry relates their sites."]}, "run_times": {"this_property": ["Our DFT code, r²SCAN single point (10 atoms, 162 k-points, spin-polarised, light settings): 9 s on 4 vCPUs (AMD EPYC).", "Our DFT code, r²SCAN single point with exchange couplings (10 atoms, 6×6×6 k-mesh, spin-polarised): 7.0 min on 4 vCPUs (Intel Xeon).", "UppASD, classical Heisenberg Monte Carlo temperature scan with the model's ground state and spin waves (2 spins and 214 couplings per cell, supercells of some thousands of spins): 1.8 min on 2 vCPUs (AMD EPYC).", "Together these used 32 vCPU-minutes."]}}